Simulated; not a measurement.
{"fragment": "IrCp(CO)2", "formula": "IrC7H5O2", "covered_by": "NH*, 6 in the cell, or 3.7 a nm²", "abbreviations": {"Cp": "cyclopentadienyl, C5H5"}, "face": "Ir(111)", "about": "Part of a network of reactions for the thermal atomic layer deposition of Ir on itself. The slab was cut from the crystal at rev-vdW-DF2's lattice (a = 3.859 Å), and is 11.1 Å thick, with its lowest 67% of atoms held. In rev-vdW-DF2's tests of this slab with Cl, CO and an adatom, a finer k-mesh than the energies' moved an energy of adsorption by up to 0.02 eV (1.0%), a wider cell (where the site was the same) by 0.05 eV (2.3%), and more held layers by 0.06 eV (2.9%), where the percentages are of those energies' mean size.", "method": "Plane-wave PAW DFT in our DFT code. rev-vdW-DF2 made the structures and vibrations, from starts that learned potentials proposed, and r²SCAN+rVV10, optB88-vdW and RPBE are single points on those structures. optB88-vdW is close kin to rev-vdW-DF2, so their agreement shows little. RPBE has no dispersion, so it binds large fragments too weakly, to the slab and to each other. A star marks what is adsorbed. Energies are electronic, with no zero-point energy unless they say so. PET-MAD ran with D3 dispersion. The slab is Ir150, with its lowest 100 atoms held, in a cell of 1.61 nm² by 32.5 Å, with a dipole correction. Its k-mesh is 2×2 shifted for structures and 3×3 shifted for energies, which are extrapolated from a Gaussian smearing of 0.2 eV. Each energy had a search for lower electronic states. rev-vdW-DF2's also tested for a magnet, and the other methods have spin only where it found one. In a bond or a structure the slab's atoms are marked (s) and the layer's (l), and z is from the slab's highest atom under the layer alone. Atoms count as bonded within 1.22 times the sum of their covalent radii plus 0.1 Å, and hollows of different stacking aren't told apart. Wavenumbers are with the slab held still, so by the reduced mass the stretch of a bond to one of its atoms is too low, by up to about half where that atom is much the lighter. The layer is held still too, so the stretch of a heavy atom's bond to one of its light atoms can be several times too low. The layer's copies are spectators, and whatever the equation names is added to them. Every structure has that same count, which stay whole on the slab but are arranged anew, and its energy is taken against the layer alone, as its own search arranged it, which needn't be the lowest way. What is added can squeeze the spectators into the rest of a small cell, which can cost more than on a wide face at this coverage. Only a metal atom that is added, bare or in a complex, may bond to spectators, and not if one of its ligands is their like. Any other bond to one counts as another species, and so as another step. Whether such a layer would form, or last at a process's temperature, isn't tested here.", "the_layer_alone_in_rev-vdW-DF2": {"copies_by_their_bonds": {"N to 3 Ir": 6}}, "known_errors": ["Against 9 binding energies of H, O and small molecules on Ru, Rh and Ir, derived from measurements, the mean absolute error was 0.33 eV (29% of the mean size) in rev-vdW-DF2, 0.49 (43%) in r²SCAN+rVV10, 0.33 (29%) in optB88-vdW and 0.29 (25%) in RPBE. In rev-vdW-DF2, all of them were too strong. RPBE's error is mostly that of NH₃ and two alkanes, which it binds too weakly or not at all. In rev-vdW-DF2, 7 differences between them of over 0.2 eV (0.61 on average) were 25% off, and 100% had the right sign. So rev-vdW-DF2 missed our pass mark (0.2 eV and 25%, with differences under 50% off and 85% right in sign). Trends between faces are barely tested. No measured case had a halogen, a precursor or a large ligand, or was on Mo or a compound.", "In all 26 whole reactions that were checked against tabulated enthalpies (of metal halides, carbonyls and RuO₄), all four methods put the way from the gaseous precursor to the film too far uphill, by a mean 1.6 to 1.9 eV a molecule (47% to 57% of the mean size). Their spread doesn't show this error, and how it's shared among the steps is unknown.", "That check is of clean faces. Among spectators only two values were checked, water's binding among O on Ru and CO's barrier to burning among O on Rh (with 0.44 of a layer, against the measured 0.5), and the mean absolute error was 0.18 eV (20% of the mean size) in rev-vdW-DF2, 0.33 (37%) in r²SCAN+rVV10, 0.18 (21%) in optB88-vdW and 0.27 (30%) in RPBE. These are too few for a pass.", "A lower arrangement may exist. A fragment that is no step's reactant has seldom had such a start.", "Of 161 random states and tops on covered faces, a search twice as long from another seed found one lower by over 0.1 eV for 29 (18%), by 1.12 eV at most, and only a higher one for 25. It found one for 1 of the 2 that had none.", "In 14 random cases with no spin in the narrower cells, VASP's r²SCAN+rVV10 gave the saddles' heights over their two ends within 0.008 eV of this program's on average (1.0% of their mean size), and 0.04 eV at worst."], "search": "The learned potential PET-MAD relaxed 56 starts, and then 32 changes to the lowest. The starts brought the free molecule down onto the layer or into a hole in it, or took its poses from the clean face, so a lower form may lie behind a barrier. Another learned potential relaxed the lowest again. DFT relaxed 6 of the proposed structures.", "reaction": "IrCp(CO)2(g) → IrCp(CO)2*", "its_energy_eV": {"covered": {"rev-vdW-DF2": -2.91, "r²SCAN+rVV10": -3.43, "optB88-vdW": -2.84, "RPBE": -0.63, "range": "2.80 eV, 114% of their mean size (0.59 eV without RPBE)", "signs": "agree"}, "clean": {"rev-vdW-DF2": -3.55, "r²SCAN+rVV10": -4.08, "optB88-vdW": -3.45, "RPBE": -1.36}}, "rise_from_the_clean_face_eV": {"rev-vdW-DF2": 0.64, "r²SCAN+rVV10": 0.65, "optB88-vdW": 0.61, "RPBE": 0.74, "range": "0.13 eV, 20% of their mean size (0.04 eV without RPBE)", "signs": "agree"}, "entrance": "PET-MAD pressed the molecule through the layer onto the slab and lifted it off in several ways, and DFT relaxed only the highest point of the lowest one or two, with the height of its centre held and springs that keep its bonds from stretching far, which can raise it. A point whose layer then moved by over 0.8 Å is passed over, so the easiest way in may be lower. It lay 3.9 Å from the slab, and at -0.34 eV against the free molecule in rev-vdW-DF2. So no clear barrier over the gas was seen, but the potential may hide one further in.", "in_rev-vdW-DF2": {"bonded": "Ir to 3 Ir; C to 1 Ir (×5)", "bonded_on_the_clean_face": "Ir to 3 Ir; C to 1 Ir (×5)", "bonds_to_the_slab_Å": {"Ir1–Ir(s)": [2.58, 2.6, 2.82], "C2–Ir(s)": [2.16], "C4–Ir(s)": [2.18], "C6–Ir(s)": [2.21], "C10–Ir(s)": [2.16], "C14–Ir(s)": [1.97]}, "own_bonds_Å": {"C2–C4": 1.49, "C4–C6": 1.44, "Ir1–C8": 2.14, "C6–C8": 1.51, "C2–C10": 1.52, "C8–C10": 1.52, "Ir1–C12": 1.86, "C12–O13": 1.17, "Ir1–C14": 2.1, "C14–O15": 1.19}, "bader_charge_e": -0.43, "bader_charges_e": {"Ir1": 0.4, "C2": -0.09, "C4": -0.09, "C6": -0.07, "C8": -0.1, "C10": -0.09, "C12": 0.9, "O13": -1.13, "C14": 0.8, "O15": -1.11}, "work_function_eV": {"the_layer_alone": 4.24, "with_it": 4.34}, "wavenumbers_cm-1": "46 57 62 76 92 149 171 214 239 252 335 395 418 434 440 450 465 518 522 595 622 723 742 836 855 884 901 922 946 960 989 1023 1037 1163 1206 1209 1290 1308 1772 1930 2869 2970 3018 3041 3081", "to_the_nearest_spectators_Å": ["O13–H(l) 2.82", "H7–N(l) 3.28", "H11–N(l) 3.39"], "structure_Å": "Ir1 0.00 0.00 2.04; C2 4.24 0.99 1.99; H3 4.91 1.58 2.64; C4 4.30 -0.49 2.10; H5 5.22 -1.00 2.40; C6 2.99 -1.04 2.27; H7 2.83 -2.04 2.67; C8 2.05 0.09 2.65; H9 2.00 0.15 3.76; C10 2.75 1.31 2.06; H11 2.49 2.27 2.51; C12 -0.50 1.26 3.31; O13 -0.78 2.18 3.97; C14 -1.73 -1.18 2.15; O15 -2.27 -1.66 3.10; Ir(s) -1.83 -1.08 0.19; Ir(s) 0.88 -1.11 -0.13; Ir(s) -0.53 1.30 -0.13; Ir(s) 4.92 1.31 -0.04; Ir(s) 3.56 -1.12 0.14; Ir(s) 2.22 1.33 -0.03; H(l) -0.57 4.39 2.22; N(l) 2.29 -4.94 1.23; N(l) 3.65 5.19 1.25"}, "doubts": ["Some of these results are doubtful; see the notes after them."], "notes_on_the_results": {"doubts": ["IrCp(CO)2* has a ring that lies on the surface, and holds its Ir by only one carbon, so it's well on the way to splitting.", "IrCp(CO)2* on the clean face has a ring that lies on the slab, and holds its Ir by only one carbon, so it's well on the way to splitting."]}, "run_times": ["a search for a fragment's layers with the learned potential PET-MAD (200 atoms): 5,851 s on 16 vCPUs (AMD EPYC).", "anneals by molecular dynamics, and relaxations with a learned potential, and not DFT (162 atoms): 202 s on one shared H100.", "relaxations with a learned potential, and not DFT, 2 runs (162 to 177 atoms): 1 s each on one shared H100.", "rev-vdW-DF2 relaxation of a slab in our DFT code, 11 runs (162 to 177 atoms): 190 to 3,699 s each on 16 vCPUs (AMD EPYC, Intel Xeon).", "a run of our DFT code that needed more memory, 4 runs (162 to 177 atoms): 325 to 667 s each on 16 vCPUs (AMD EPYC, Intel Xeon).", "rev-vdW-DF2 single point on a slab in our DFT code, with a search for lower electronic states, 3 runs (162 to 177 atoms): 862 to 949 s each on 32 vCPUs (AMD EPYC).", "a search for a fragment's poses with the learned potential PET-MAD (165 atoms): 2,507 s on 16 vCPUs (AMD EPYC).", "a search for a fragment's poses among spectators with the learned potential PET-MAD (177 atoms): 1,899 s on 16 vCPUs (Intel Xeon).", "r²SCAN+rVV10 single point on a slab in our DFT code, with a search for lower electronic states, 3 runs (162 to 177 atoms): 905 to 1,180 s each on 16 vCPUs (AMD EPYC).", "optB88-vdW single point on a slab in our DFT code, with a search for lower electronic states, 3 runs (162 to 177 atoms): 295 to 309 s each on 16 vCPUs (AMD EPYC).", "RPBE single point on a slab in our DFT code, with a search for lower electronic states, 3 runs (162 to 177 atoms): 247 to 310 s each on 16 vCPUs (AMD EPYC).", "rev-vdW-DF2 single point on a slab in our DFT code, with a search for lower electronic states (162 atoms): 137 s on 16 vCPUs (AMD EPYC).", "rev-vdW-DF2 force constants of an adsorbate by finite differences in our DFT code, 3 runs (177 atoms): 1,680 to 2,126 s each on 16 vCPUs (AMD EPYC).", "rev-vdW-DF2 relaxation with a molecule's height held in our DFT code, with the learned potential PET-MAD choosing the steps, 2 runs (177 atoms): 1,032 to 1,087 s each on 16 vCPUs (AMD EPYC).", "a run of our DFT code that needed more memory (177 atoms): 1,126 s on 32 vCPUs (AMD EPYC).", "rev-vdW-DF2 single point on a slab in our DFT code, with a search for lower electronic states (177 atoms): 890 s on 60 vCPUs (AMD EPYC)."]}